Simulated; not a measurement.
{"formula": "Bi4MgO8", "space_group": "P-1", "property": "phonon spectrum", "method": {"name": "harmonic phonons by finite displacements in r²SCAN", "program": "Our DFT code for the forces and phonopy 4.13 for the interpolation, with our own scripts for the force constants and sums", "known_error": "In our tests of r²SCAN, 11 of 136 crystals with a measured structure had an imaginary mode, and in 7 crystals whose lowest mode was at 20i to 73i cm⁻¹, VASP's lay within 9 cm⁻¹ of it."}, "notes": ["The force constants are from frozen waves at 8 distinct wavevectors, on a superlattice that is at least 12 Å across.", "The LO–TO splitting is from Born charges and ε∞ found by perturbation theory in our DFT code with r²SCAN.", "The optical frequencies at Γ are without the shift of the longitudinal modes.", "The zone's boundary is listed only where a wave doubles the cell.", "The dispersion's lines are in the reciprocal axes of the conventional cell, and run from Γ up to the wave that doubles the primitive cell. A point with * is interpolated, which is least sure for the lowest branches, and can make a real mode imaginary. At ζ = 0 the longitudinal modes have their shift for that direction.", "A negative frequency is an imaginary one.", "Wavevectors q are in the reciprocal axes of the conventional cell.", "The vibrations are calculated without spin–orbit coupling, which can shift them with such heavy atoms."], "caution": "Some of these results are doubtful; see the notes after them.", "values": {"has_imaginary_modes": true, "most_imaginary_frequency_cm-1": -28, "most_imaginary_at": "q = (0, 1/2, 1/2)", "highest_frequency_cm-1": 599, "optical_frequencies_at_gamma_cm-1": [48, 55, 77, 93, 97, 101, 114, 140, 150, 171, 176, 191, 206, 224, 235, 247, 271, 282, 303, 304, 327, 332, 338, 351, 387, 387, 395, 398, 414, 421, 438, 464, 471, 495, 537, 557], "highest_longitudinal_frequency_at_gamma_cm-1": 599, "frequencies_at_zone_boundary_cm-1": {"q = (0, 1/2, 1/2)": [-28, 42, 59, 63, 74, 80, 99, 109, 119, 134, 151, 154, 169, 184, 194, 199, 223, 239, 256, 275, 278, 290, 315, 325, 347, 353, 366, 371, 401, 403, 415, 432, 448, 451, 482, 503, 519, 544, 558], "q = (1/2, 1/2, 0)": [-2, 56, 61, 68, 75, 90, 94, 107, 108, 128, 144, 147, 153, 177, 202, 218, 227, 232, 271, 271, 273, 309, 315, 317, 331, 365, 369, 377, 384, 393, 408, 416, 448, 456, 473, 494, 518, 550, 562], "q = (1/2, 1/2, 1/2)": [13, 36, 52, 71, 81, 82, 86, 103, 111, 136, 138, 149, 159, 162, 198, 217, 220, 223, 256, 270, 285, 293, 309, 326, 339, 341, 373, 374, 384, 391, 391, 420, 444, 457, 478, 485, 539, 541, 586], "q = (1/2, 0, 0)": [24, 52, 58, 69, 71, 86, 95, 100, 114, 126, 130, 149, 153, 157, 209, 220, 229, 248, 254, 266, 267, 286, 298, 323, 355, 355, 364, 392, 403, 413, 414, 437, 452, 455, 463, 483, 517, 535, 583], "q = (1/2, 0, 1/2)": [26, 35, 54, 57, 63, 74, 91, 92, 100, 123, 135, 155, 157, 186, 201, 222, 238, 245, 263, 267, 282, 283, 329, 333, 342, 354, 354, 380, 394, 409, 409, 427, 448, 460, 474, 482, 521, 559, 569], "q = (0, 1/2, 0)": [30, 48, 53, 71, 72, 79, 92, 96, 105, 134, 145, 148, 168, 196, 205, 210, 231, 249, 257, 259, 286, 289, 319, 332, 338, 347, 373, 400, 402, 404, 419, 431, 446, 446, 465, 489, 500, 553, 582], "q = (0, 0, 1/2)": [37, 51, 51, 63, 77, 88, 96, 103, 118, 122, 137, 141, 167, 175, 201, 220, 238, 244, 257, 265, 270, 286, 313, 328, 348, 356, 361, 381, 386, 405, 408, 424, 434, 438, 477, 485, 500, 548, 580]}, "dispersion_cm-1": {"(ζ, 0, 0)": {"ζ = 0": [0, 0, 0, 50, 60, 77, 97, 100, 111, 114, 150, 169, 171, 176, 194, 213, 235, 243, 264, 280, 282, 304, 306, 327, 338, 350, 374, 387, 391, 398, 414, 421, 434, 443, 471, 473, 495, 557, 592], "ζ = 1/4*": [28, 33, 56, 61, 68, 78, 90, 96, 105, 123, 139, 156, 166, 182, 204, 212, 229, 240, 259, 266, 278, 296, 304, 322, 350, 356, 371, 376, 394, 406, 415, 430, 445, 448, 472, 480, 498, 553, 589], "ζ = 1/2": [24, 52, 58, 69, 71, 86, 95, 100, 114, 126, 130, 149, 153, 157, 209, 220, 229, 248, 254, 266, 267, 286, 298, 323, 355, 355, 364, 392, 403, 413, 414, 437, 452, 455, 463, 483, 517, 535, 583]}, "(0, ζ, 0)": {"ζ = 0": [0, 0, 0, 54, 59, 77, 93, 101, 106, 114, 142, 150, 171, 176, 206, 219, 224, 235, 267, 277, 282, 304, 307, 327, 332, 338, 367, 387, 395, 398, 407, 414, 435, 462, 471, 495, 495, 557, 585], "ζ = 1/4*": [25, 35, 55, 56, 73, 81, 86, 97, 111, 126, 143, 145, 161, 190, 206, 223, 226, 231, 263, 270, 286, 298, 313, 320, 341, 351, 370, 385, 395, 399, 413, 423, 439, 460, 473, 485, 500, 557, 583], "ζ = 1/2": [30, 48, 53, 71, 72, 79, 92, 96, 105, 134, 145, 148, 168, 196, 205, 210, 231, 249, 257, 259, 286, 289, 319, 332, 338, 347, 373, 400, 402, 404, 419, 431, 446, 446, 465, 489, 500, 553, 582]}, "(0, 0, ζ)": {"ζ = 0": [0, 0, 0, 52, 63, 77, 95, 98, 114, 116, 150, 165, 171, 176, 202, 222, 235, 246, 250, 282, 286, 304, 327, 330, 338, 350, 367, 387, 392, 398, 401, 414, 438, 459, 471, 488, 495, 557, 573], "ζ = 1/4*": [24, 30, 50, 64, 70, 80, 92, 101, 112, 119, 143, 156, 172, 183, 204, 218, 232, 246, 251, 266, 288, 299, 310, 324, 341, 357, 360, 383, 391, 397, 412, 420, 427, 454, 479, 490, 495, 551, 577], "ζ = 1/2": [37, 51, 51, 63, 77, 88, 96, 103, 118, 122, 137, 141, 167, 175, 201, 220, 238, 244, 257, 265, 270, 286, 313, 328, 348, 356, 361, 381, 386, 405, 408, 424, 434, 438, 477, 485, 500, 548, 580]}}, "density_of_states": {"bin_width_cm-1": 40, "percent_of_modes": [3, 10, 10, 8, 6, 8, 7, 7, 8, 8, 8, 6, 4, 4, 3], "percent_imaginary": 0.2}, "mean_frequency_cm-1": null, "zero_point_energy_meV_per_atom": null, "vibrational_entropy_J_per_K_mol_atoms": null, "isochoric_heat_capacity_J_per_K_mol_atoms": null}, "structure": {"cell": {"a": 6.262, "b": 6.27, "c": 6.454, "alpha": 110.5, "beta": 111.82, "gamma": 104.56}, "sites": [["Bi", "1a", 0, 0, 0], ["Bi", "1f", 0.5, 0, 0.5], ["Bi", "2i", 0.2978, 0.4944, 0.7212], ["Mg", "1c", 0, 0.5, 0], ["O", "2i", 0.0048, 0.6644, 0.7684], ["O", "2i", 0.0466, 0.8475, 0.2528], ["O", "2i", 0.3984, 0.6381, 0.1327], ["O", "2i", 0.4153, 0.1889, 0.2351]], "relaxed_in": "r²SCAN", "starting_structure": "a calculated one from the Materials Project"}, "ground_state": {"method": "r²SCAN", "program": "our DFT code", "energy_above_hull_meV_per_atom": 89, "magnetic_order": "none"}, "notes_on_the_results": {"notes": ["There are imaginary modes at 2 of the 8 wavevectors that were calculated. The lowest calculated mode is 28i cm⁻¹ at q = (0, 1/2, 1/2). It has 80% of its kinetic energy on Bi and 19% on O, and moves the atoms mostly along c. O moves furthest. So the crystal would distort at 0 K, unless zero-point motion prevents it. Heat can make such a structure stable, which harmonic phonons can't show.", "The sums over the modes don't count as values, since they need every mode to be real. With every imaginary mode, which is 0.2% of all, taken as a real one of the same size, the sums over the zone give a mean frequency of 272 cm⁻¹, a zero-point energy of 50.6 meV per atom, and at 298 K an entropy of 26.2 and a heat capacity of 21.0 J/(K·mol of atoms).", "The remaining notes are on the crystal's structure and ground state.", "Learned potentials relaxed some other structures of this formula and put them higher, and DFT didn't calculate them, so one may still be lower.", "At its size, the gap in r²SCAN is typically 20 to 40% too narrow, by our tests, and can be under half the real one."]}, "run_times": {"this_property": ["Our DFT code, r²SCAN single point, 199 runs: from 11 s (13 atoms, 192 k-points) to 1.7 min (26 atoms, 96 k-points) on 16 vCPUs, summing to 96 min.", "Our DFT code, r²SCAN DFPT permittivity and Born charges with their ground state (13 atoms, 5×5×5 k-mesh, further k-points of its own for the field's response): 54 s on 16 vCPUs (AMD EPYC).", "phonopy, phonon spectrum and thermal properties from given force constants (13 atoms): 21 s on 4 vCPUs (Intel Xeon).", "phonopy, phonon density of states from given force constants (13 atoms): 9 s on 4 vCPUs (Intel Xeon).", "phonopy, phonon dispersion from given force constants (13 atoms): 1 s on 4 vCPUs (Intel Xeon).", "Together these used 26 vCPU-hours."]}}